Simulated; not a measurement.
{"formula": "ErPtBi", "space_group": "F-43m", "property": "optical response and colour of a metal", "method": {"name": "r²SCAN", "program": "our DFT code", "known_error": "In our tests on 21 metals, its reflectance near 633 nm missed the measured one by 4 percentage points in the median, but by 19 to 28 in copper, TiN and AuAl₂, and in an earlier test by 38 in VN."}, "notes": ["The spectrum is that of independent particles, without local fields or spin–orbit coupling. The free electrons' damping isn't calculated, but taken as 0.1 eV. The transitions between bands are smeared by 0.1 eV, and their lifetimes, which would smooth peaks and dips, are left out.", "A reflectance is a flat surface's at normal incidence, and the colour is that of its mirror reflection in daylight. They and ε are means over polarisations. The film is free-standing and has that mean ε, and the sunlight is AM1.5G. The sphere is far smaller than the wavelength, and a value for a range is a mean over photon energy.", "The 4f electrons of Er are held in the core, so every transition from or to them is missing.", "The remaining notes are on the crystal's structure and ground state.", "Er is calculated as trivalent, with its 4f electrons held in the core, so their moment and levels are left out. Its PAW file is pslibrary's, regenerated with an added f projector that was set by agreement with VASP.", "The ground state's values with spin–orbit coupling are our DFT code's without it, plus the changes that VASP finds in r²SCAN, since our DFT code can't add it with our PAW files that hold 4f electrons in the core."], "caution": "Some of these results are doubtful; see the notes after them.", "structure": {"cell": {"a": 6.652}, "sites": [["Er", "4a", 0, 0, 0], ["Pt", "4c", 0.25, 0.25, 0.25], ["Bi", "4b", 0.5, 0.5, 0.5]], "relaxed_in": "r²SCAN", "starting_structure": "a calculated one from the Materials Project"}, "values": {"unscreened_plasma_energy_of_free_electrons_eV": null, "lowest_plasmon_eV": null, "interband_onset_eV": null, "reflectance_percent": {"450 nm": 53, "550 nm": 48, "633 nm": 48, "650 nm": 48}, "permittivity_at_633_nm": {"ε1": 17, "ε2": 19}, "interband_ε2": {"0.5 eV": 13, "0.75 eV": 11, "1 eV": 10, "1.25 eV": 11, "1.5 eV": 11, "2 eV": 19, "3 eV": 16, "5 eV": 10}, "colour_CIELAB": {"L*": 75, "a*": 1, "b*": -4, "C*": 4}, "sunlight_absorbed_by_an_opaque_piece_percent": 54, "daylight_through_a_10_nm_film_percent": 21, "absorption_of_a_small_sphere_in_water_um2_per_um3": {"400 to 700 nm": 10, "700 to 1350 nm": 2.5}, "mean_interband_ε2_from_800_to_2500_nm": 11}, "ground_state": {"method": "r²SCAN", "program": "our DFT code", "energy_above_hull_meV_per_atom": 0, "magnetic_order_without_4f_moments": "none"}, "notes_on_the_results": {"notes": ["In this method it is a semimetal, whose few free carriers depend on how the Fermi level is smeared. Their plasma energy comes out about 0.5 eV, which is too rough to count as a value, and the plasmon gets none either.", "Up to 8 eV, the mean ε₂ of the transitions between bands has local peaks of 23 at 2.6 eV, 15 at 4.4 eV and 13 at 5.6 eV. It is already over 1 at 0.3 eV, the lowest energy that is looked at, so no onset is given.", "Between 0.5 and 5 eV, a small sphere of it in water absorbs with its most prominent peak at 3.32 eV, where its cross-section for each volume is 32 μm² per μm³ and ε is 0.70 + 9.1i. By 5 eV that cross-section has risen further, to 46. The sphere's plasmon needs ε₁ near −3.5 and a small ε₂.", "The remaining notes are on the crystal's structure and ground state.", "The ground state's bands, in r²SCAN, touch or overlap only slightly, and that functional can close a real gap."]}, "run_times": {"this_property": ["Our DFT code, r²SCAN single point with independent-particle optics (3 atoms, 9×9×9 k-mesh, 32 empty bands): 2.0 min on 4 vCPUs (AMD EPYC)."]}}